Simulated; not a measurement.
{"formula": "NaNi(CO3)(SO4)", "space_group": "P2_1", "property": "altermagnetism and spin splitting", "method": {"name": "r²SCAN+U (U = 2.4 eV on Ni)", "program": "dft", "known_error": "Its classing of a given order agreed with a second analysis for all 137 antiferromagnets in our tests, so it is as sure as the calculated order and structure."}, "notes": ["The remaining notes are on the crystal's structure and ground state.", "In our tests on oxides of divalent Mn or Ni, the gap in r²SCAN with a U was mostly too narrow, by up to 1.8 eV.", "r²SCAN+U can choose the wrong magnetic order, or give one to a crystal that really has none."], "caution": "The crystal's structure or ground state is in some doubt; see the notes after the results.", "values": {"is_altermagnet": false, "largest_spin_moment_within_a_sphere_μB": 1.47, "best_other_order_less_best_altermagnet_meV_per_magnetic_atom": -7.8}, "structure": {"cell": {"a": 5.003, "b": 6.47, "c": 9.028, "beta": 88.92}, "sites": [["Na", "2a", 0.2152, 0, 0.2667], ["Ni", "2a", 0.2285, 0.2048, 0.8518], ["C", "2a", 0.3259, 0.2036, 0.5913], ["S", "2a", 0.2882, 0.7115, 0.9263], ["O", "2a", 0.0877, 0.2139, 0.6501], ["O", "2a", 0.1462, 0.7188, 0.0714], ["O", "2a", 0.2122, 0.5269, 0.8405], ["O", "2a", 0.2268, 0.8913, 0.8355], ["O", "2a", 0.3743, 0.1862, 0.4581], ["O", "2a", 0.4183, 0.1989, 0.0441], ["O", "2a", 0.5051, 0.2117, 0.6932]], "relaxed_in": "r²SCAN+U (U = 2.4 eV on Ni)", "starting_structure": "a calculated one from the Materials Project"}, "ground_state": {"method": "r²SCAN+U", "program": "dft", "energy_above_hull_meV_per_atom": 89, "magnetic_order": "antiferromagnetic"}, "notes_on_the_results": {"notes": ["In the calculated order, spins are opposed in half of the Ni–Ni pairs at 4.76 Å and in none at 5.00 Å. The real crystal's pattern can be another.", "It isn't an altermagnet, since a translation takes one spin's atoms to the other's, which makes the two spins' bands the same at every k-point. Of the orders that were searched, the best altermagnet lies 7.8 meV per Ni higher. That compares the best order of each sort on the structure and k-points of the search's rougher runs, and so leaves out what each gains by relaxing.", "The remaining notes are on the crystal's structure and ground state.", "The crystal's relaxation moved far from the starting structure."]}}